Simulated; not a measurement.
{"material": "amorphous Hf₆₂Ta₂₀La₁₈ oxide", "family": "optical oxide films and glasses", "design": {"base": "Hf", "second": "La", "second_percent": 18, "third": "Ta", "third_percent": 20, "fourth": null, "fourth_percent": 0}, "nominal_atomic_percent": {"Hf": 20.6, "La": 5.98, "O": 66.78, "Ta": 6.64}, "method": "One cell of this glass, which learned potentials quenched from the melt and DFT then relaxed. One cell's values scatter about the glass's. Springs kept the hot anions from pairing. So fast a quench leaves more disorder than a real glass has, and the composition may really crystallise or unmix. VASP then calculated the cells in r²SCAN+rVV10 at one k-point, without spin. A cell counts as relaxed if no force is over 0.15 eV/Å. A learned potential proposes how the ions follow a strain or a field, and directions in which it slides are pinned. That can leave one cell's modulus a fifth too high. The moduli are Voigt's averages, an upper bound. Neighbours are counted within 1.32 times the cation's usual distance to its three nearest anions, and their means are over the cations. The mean bond length averages each kind of bond's median. The formation energy is from the elements' crystals and molecules, whose runs had their own cutoff and k-meshes, with no correction. The electrons' responses are plain r²SCAN's. The spectrum is of independent electrons on a finer mesh, with the empty bands raised by HSE06's shift. Tauc's line is fitted where α is 30,000 to 200,000 per cm, and no gap is given where it ends well below the cells' lowest transitions. The index is at 633 nm, from ε∞ in a finite field, with that spectrum's dispersion.", "check_against_measurements": {"summary": "Against measurements on dense films and bulk glasses of oxides and oxynitrides, this method's mean error, and its root-mean-square error in a change, were: density 1% low and 5% (45 cases); Young's modulus 18% low and 21% (29 cases); index 1% high and 3% (34 cases); dielectric constant κ 3% low and 37% (76 cases); Tauc gap 13% low and 23% (31 cases, and 1 with no value). Over amorphous materials of all sorts, they were 1% high and 2% for 50 bond lengths, and 1% high and 13% for 53 coordination numbers. No formation energy or thermal conductivity was compared.", "properties": {"density": {"bar": "met", "least_change_taken_as_resolved": "12%"}, "Young's modulus": {"bar": "missed, with an error in a change of 21% (23% among films), against a bar of 11% and 64% for predicting no change", "least_change_taken_as_resolved": "26%"}, "refractive index": {"bar": "missed, with an error in a change of 4.1% among films, against a bar of 3.5% and 19% for predicting no change", "least_change_taken_as_resolved": "7%"}, "dielectric constant κ": {"bar": "missed, with an error in a change of 37% (45% among films), against a bar of 15% and 90% for predicting no change", "least_change_taken_as_resolved": "57%"}, "Tauc gap": {"bar": "missed, with an error in a change of 23%, against a bar of 9% and 39% for predicting no change", "least_change_taken_as_resolved": "26%"}, "mean bond length": {"bar": "missed, with an error in a change of 2.7% among films, against a bar of 2% and 22% for predicting no change", "least_change_taken_as_resolved": "4%"}, "mean coordination number": {"bar": "missed, with an error in a change of 13% (15% among films), against a bar of 10% and 69% for predicting no change", "least_change_taken_as_resolved": "17%"}}}, "atoms_in_the_cell": {"Hf": 21, "La": 6, "O": 66, "Ta": 6}, "density_g_per_cm3": 8.703, "youngs_modulus_gpa": 107.099, "mean_coordination": 6.545, "mean_bond_length_angstrom": 2.173, "formation_energy_ev_per_atom": -3.623, "static_dielectric_constant": 20.34, "refractive_index": 2.098, "tauc_gap_ev": 5.202, "bulk_modulus_gpa": 98.034, "shear_modulus_gpa": 40.632, "electronic_dielectric_constant": 4.266, "hse06_gap_between_levels_at_gamma_ev": 5.041, "failures": [], "structure_from_the_learned_potential": {"cubic_cell_side_angstrom": 10.929, "positions_angstrom": {"Hf": [[3.883, 8.181, 5.918], [9.631, 1.123, 2.584], [6.917, 2.267, 5.823], [3.644, 2.788, 4.487], [6.829, 2.543, 2.671], [1.488, 5.986, 7.307], [2.023, 5.976, 3.835], [7.461, 6.31, 10.715], [10.507, 9.684, 0.457], [6.579, 7.69, 7.671], [5.616, 10.873, 7.807], [9.504, 8.512, 8.476], [4.852, 4.55, 6.982], [8.664, 10.382, 5.392], [8.556, 8.183, 2.562], [6.893, 9.828, 10.574], [3.726, 1.06, 1.003], [8.921, 0.903, 8.445], [1.234, 3.412, 2.367], [0.582, 1.848, 10.213], [9.272, 4.736, 8.811]], "La": [[5.864, 10.362, 3.389], [0.122, 2.776, 5.72], [2.161, 9.69, 8.958], [0.587, 6.302, 0.227], [6.52, 5.72, 3.985], [6.411, 2.458, 10.132]], "O": [[8.858, 1.683, 6.395], [2.61, 4.247, 7.104], [9.432, 5.628, 10.645], [0.964, 3.486, 0.392], [0.343, 5.166, 8.736], [4.699, 2.405, 6.29], [10.84, 7.471, 7.265], [1.843, 3.897, 4.37], [5.825, 4.207, 2.05], [5.205, 6.16, 8.239], [6.611, 0.043, 5.947], [10.174, 7.823, 1.435], [3.618, 0.439, 7.852], [0.235, 8.411, 9.706], [2.316, 1.831, 5.771], [2.736, 7.168, 8.378], [9.686, 2.696, 9.074], [1.42, 8.037, 3.888], [1.817, 10.445, 3.478], [4.129, 3.004, 0.22], [7.453, 3.602, 4.286], [7.399, 4.495, 9.782], [10.53, 0.278, 4.779], [4.084, 9.025, 4.191], [1.488, 9.13, 1.041], [5.682, 7.126, 5.857], [7.476, 6.655, 1.772], [7.215, 9.606, 8.353], [9.231, 5.174, 6.761], [0.674, 5.368, 2.458], [4.823, 8.953, 7.549], [6.135, 7.874, 9.891], [10.682, 2.624, 3.426], [3.027, 5.726, 10.724], [3.204, 7.105, 2.429], [1.284, 2.075, 8.257], [9.544, 10.213, 7.299], [2.872, 6.531, 5.703], [8.323, 7.94, 6.597], [7.649, 9.129, 4.167], [6.9, 1.565, 8.003], [7.977, 0.599, 10.209], [4.569, 4.552, 4.902], [5.74, 1.287, 1.401], [7.965, 0.954, 3.868], [5.429, 1.81, 4.017], [10.619, 0.068, 9.548], [9.454, 10.083, 2.195], [3.985, 10.155, 1.784], [8.221, 6.822, 8.763], [6.704, 4.043, 6.788], [8.755, 6.607, 4.097], [8.425, 2.296, 1.545], [5.356, 0.085, 9.86], [0.455, 5.828, 5.381], [3.617, 8.583, 10.38], [2.363, 0.832, 10.471], [2.868, 2.0, 2.566], [0.032, 0.875, 1.043], [2.036, 9.399, 6.329], [5.418, 5.866, 0.102], [3.128, 4.588, 2.493], [4.395, 3.222, 8.586], [6.963, 9.295, 1.557], [10.106, 8.726, 4.93], [8.768, 8.951, 10.393]], "Ta": [[4.203, 6.978, 9.777], [0.858, 9.665, 4.87], [9.67, 6.724, 5.752], [3.044, 2.238, 7.592], [2.67, 8.928, 2.475], [4.212, 4.65, 0.995]]}}, "structure_relaxed_by_dft": {"cubic_cell_side_angstrom": 10.865, "positions_angstrom": {"Hf": [[3.834, 8.136, 5.927], [9.606, 1.104, 2.58], [6.835, 2.3, 5.799], [3.609, 2.739, 4.404], [6.835, 2.517, 2.649], [1.464, 5.983, 7.284], [2.08, 5.88, 3.826], [7.433, 6.351, 10.701], [10.445, 9.597, 0.484], [6.547, 7.641, 7.633], [5.591, 10.831, 7.795], [9.439, 8.486, 8.447], [4.762, 4.638, 6.87], [8.584, 10.326, 5.345], [8.547, 8.121, 2.629], [6.843, 9.8, 10.568], [3.752, 1.007, 0.899], [8.842, 0.879, 8.365], [1.231, 3.351, 2.317], [0.534, 1.833, 10.123], [9.182, 4.722, 8.794]], "La": [[5.814, 10.314, 3.38], [0.121, 2.827, 5.712], [2.118, 9.654, 8.878], [0.594, 6.236, 0.242], [6.464, 5.69, 3.934], [6.424, 2.485, 10.109]], "O": [[8.789, 1.674, 6.347], [2.539, 4.231, 7.057], [9.36, 5.6, 10.623], [0.932, 3.467, 0.349], [0.317, 5.158, 8.701], [4.646, 2.471, 6.226], [10.785, 7.47, 7.199], [1.832, 3.842, 4.322], [5.838, 4.154, 1.967], [5.191, 6.13, 8.252], [6.554, 0.063, 5.929], [10.123, 7.755, 1.454], [3.615, 0.447, 7.772], [0.227, 8.34, 9.665], [2.299, 1.814, 5.721], [2.745, 7.183, 8.301], [9.587, 2.677, 9.032], [1.444, 7.945, 3.878], [1.818, 10.358, 3.451], [4.134, 2.959, 0.183], [7.418, 3.591, 4.265], [7.316, 4.538, 9.746], [10.455, 0.262, 4.708], [4.073, 8.934, 4.183], [1.483, 9.039, 1.042], [5.599, 6.97, 5.881], [7.431, 6.626, 1.822], [7.23, 9.598, 8.332], [9.177, 5.112, 6.735], [0.716, 5.315, 2.449], [4.843, 8.915, 7.501], [6.109, 7.883, 9.821], [10.617, 2.621, 3.417], [3.015, 5.673, 10.616], [3.256, 7.005, 2.42], [1.232, 2.045, 8.169], [9.52, 10.147, 7.207], [2.874, 6.457, 5.712], [8.273, 7.897, 6.555], [7.539, 9.04, 4.193], [6.845, 1.604, 7.969], [7.931, 0.6, 10.17], [4.468, 4.562, 4.772], [5.754, 1.241, 1.408], [7.918, 0.925, 3.816], [5.432, 1.808, 4.016], [10.506, 0.025, 9.483], [9.402, 10.004, 2.212], [3.979, 10.071, 1.763], [8.193, 6.792, 8.716], [6.614, 4.106, 6.707], [8.71, 6.505, 4.085], [8.428, 2.302, 1.52], [5.275, 0.121, 9.857], [0.463, 5.746, 5.37], [3.594, 8.604, 10.325], [2.323, 0.824, 10.354], [2.868, 1.931, 2.49], [0.043, 0.847, 1.03], [2.031, 9.331, 6.298], [5.377, 5.955, 0.189], [3.127, 4.485, 2.452], [4.372, 3.26, 8.509], [6.942, 9.227, 1.588], [10.012, 8.635, 4.8], [8.684, 8.836, 10.382]], "Ta": [[4.19, 6.984, 9.743], [0.836, 9.589, 4.832], [9.619, 6.664, 5.726], [3.031, 2.259, 7.546], [2.686, 8.834, 2.466], [4.204, 4.62, 0.956]]}}, "run_times": ["melt and quench on the learned potential PET-MAD-S 1.6 (with VASP's single points, to correct its pressure), 6 runs (96 to 102 atoms): 4,973 to 8,378 s each on 4 vCPUs (AMD EPYC).", "r²SCAN+rVV10 relaxation in VASP, 6 runs (96 to 102 atoms): 533 to 1,515 s each on 16 vCPUs (AMD EPYC).", "r²SCAN response to a field in VASP, 4 runs (97 to 102 atoms): 2,616 to 4,198 s each on 16 vCPUs (AMD EPYC).", "r²SCAN+rVV10 force constants in VASP, 4 runs (97 to 102 atoms): 882 to 1,344 s each on 16 vCPUs (AMD EPYC).", "r²SCAN+rVV10 elastic constants in VASP, 6 runs (96 to 102 atoms): 1,340 to 4,345 s each on 16 vCPUs (AMD EPYC, Intel Xeon).", "HSE06 levels in VASP, 4 runs (97 to 102 atoms): 430 to 584 s each on 16 vCPUs (AMD EPYC).", "r²SCAN optical spectrum in VASP, 4 runs (97 to 102 atoms): 733 to 1,508 s each on 16 vCPUs (AMD EPYC, Intel Xeon)."]}